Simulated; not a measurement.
{"formula": "BaPb5Te6", "space_group": "C2/m", "property": "relaxed structure and formation energy", "method": {"name": "r²SCAN+rVV10", "program": "dft"}, "notes": ["A learned potential took the relaxation's first steps, and DFT finished it. No distortion of lower symmetry was looked for, except any that an order of spins or orbitals brings, so the crystal may be unstable against one.", "The values with spin–orbit coupling rest on a further run, with no atom moved. All the others leave it out. In our tests on four compounds of Pb, formation energies lay 0.12 eV per atom below measured enthalpies on average without the coupling, and 0.03 below with it.", "The hull is built from a list of measured and predicted phases of these elements, in the same method. Most of those were relaxed by a learned potential and then loosely by DFT, which in a few left the potential's cell as it was.", "Without spin–orbit coupling, which lowers free atoms of Tl, Pb, Bi and Po, the cohesive energy is too high.", "A label such as Pb1 counts that element's sites, in the structure's order.", "The formation energy is relative to bcc Ba, fcc Pb and trigonal Te.", "Our list of phases has no other structure of this formula, so none was compared.", "Without spin–orbit coupling, the gap in r²SCAN+rVV10 of a compound of Pb, Bi or Po can be far wider than the real one, as it is in PbTe and Bi₂Te₃.", "With spin–orbit coupling a gap in r²SCAN+rVV10 is usually too narrow, so it needn't be nearer the real one than the gap without."], "values": {"formation_energy_eV_per_atom": -0.742, "energy_above_hull_meV_per_atom": 18, "cohesive_energy_eV_per_atom": 3.47, "band_gap_eV": 1.39, "gap_is_direct": true, "least_direct_gap_eV": 1.39, "density_g_per_cm3": 7.52, "volume_Å3_per_atom": 35.7, "magnetic_order": "none", "formation_energy_with_spin_orbit_eV_per_atom": -0.663, "band_gap_with_spin_orbit_eV": 0.63, "least_direct_gap_with_spin_orbit_eV": 0.63, "dimensions_of_bonding": 3, "is_polar": false, "nearest_neighbours_Å": {"Pb–Te": 3.19, "Ba–Te": 3.39}, "neighbours": {"Ba": "6 Te (2 at 3.39 and 4 at 3.41 Å) [BaTe₆ octahedron]", "Pb1": "6 Te (2 at 3.19 and 4 at 3.30 Å) [PbTe₆ octahedron, angles 86 to 94°]", "Pb2": "6 Te (2 at 3.26 and 4 at 3.29 Å) [PbTe₆ octahedron]", "Pb3": "6 Te (2 at 3.19 and 4 at 3.31 Å) [PbTe₆ octahedron, angles 88 to 94°]", "Te1": "5 Pb (1 at 3.19, 2 at 3.26 and 2 at 3.31 Å) and 1 Ba at 3.39 Å", "Te2": "5 Pb at 3.19 to 3.31 Å and 1 Ba at 3.41 Å"}, "lowest_mixture_of_other_formulas": [{"formula": "PbTe", "space_group": "Fm-3m", "share_of_atoms": 0.833, "formation_energy_eV_per_atom": -0.489, "structure_is_from": "the Materials Project"}, {"formula": "BaTe", "space_group": "Fm-3m", "share_of_atoms": 0.167, "formation_energy_eV_per_atom": -2.114, "structure_is_from": "the Materials Project"}], "energy_above_that_mixture_meV_per_atom": 18}, "structure": {"cell": {"a": 8.082, "b": 13.959, "c": 8.054, "beta": 109.48}, "sites": [["Ba", "2a", 0, 0, 0], ["Pb", "2d", 0, 0.5, 0.5], ["Pb", "4g", 0, 0.334, 0], ["Pb", "4h", 0, 0.165, 0.5], ["Te", "4i", 0.262, 0, 0.7469], ["Te", "8j", 0.241, 0.3272, 0.7423]], "relaxed_in": "r²SCAN+rVV10", "before_relaxation": {"source": "a calculated one from the Alexandria database", "space_group": "C2/m", "cell": {"a": 8.164, "b": 14.098, "c": 8.133, "beta": 109.48}, "sites": [["Ba", "2a", 0, 0, 0], ["Pb", "2d", 0, 0.5, 0.5], ["Pb", "4g", 0, 0.3338, 0], ["Pb", "4h", 0, 0.1647, 0.5], ["Te", "4i", 0.2621, 0, 0.7465], ["Te", "8j", 0.2409, 0.327, 0.7424]]}}, "notes_on_the_results": {"notes": ["Through its 6 Te, Ba shares edges with 12 Pb, and corners with 6 Pb. Through their 6 Te, Pb1 and Pb3 each share edges with 2 Ba and 10 Pb, and corners with 2 Ba and 4 Pb (Pb–Te–Pb 176°). Through its 6 Te, Pb2 shares edges with 3 Ba and 9 Pb, and corners with 6 Pb (Pb–Te–Pb 176°).", "The relaxed crystal is itself among the listed phases, one from Alexandria.", "No moments survive from a start with parallel spins.", "The band gap is direct, at the zone-boundary point k = (0, 1, 0). Here k is in the reciprocal axes of the conventional cell."], "on_the_method": {"known_error": "On compounds with a large volume per atom in our tests, it missed measured formation enthalpies by 0.06 eV per atom and volumes by 1.7% on average. Its competing phases and elements may have used any of our builds. Put on one zero, their energies agreed within 0.13 meV per atom in nine of ten, but about one magnetic run in fifty ended in another state."}}, "run_times": {"relaxation_and_ground_state": ["The learned potential PET-MAD, first guess at the structure, which DFT may not use (12 atoms): 12 s on 4 vCPUs (Intel Xeon).", "r²SCAN+rVV10 single point, 2 runs (12 atoms): 9 s (20 k-points) and 22 s (3×3×3 k-mesh, spin-polarised) on 4 vCPUs (Intel Xeon).", "r²SCAN+rVV10 relaxation, 2 runs (12 atoms): 10 s (96 k-points, 4 steps) and 12 s (3×3×3 k-mesh, 7 steps) on 16 vCPUs (Intel Xeon).", "r²SCAN+rVV10 single point with band energies, 2 runs (12 atoms, 3×3×3 k-mesh): 7 s (bands at 75 k-points) and 11 s (bands at 47 k-points) on 16 vCPUs.", "r²SCAN+rVV10 single point with band energies (12 atoms, 3×3×3 k-mesh, bands at 17 k-points): 25 s on 4 vCPUs (Intel Xeon).", "r²SCAN+rVV10+SOC single point with band energies, 2 runs (12 atoms, 20 k-points): 11 s (with a search for the band edges over many further k-points) and 28 s (bands at 10 k-points) on 16 vCPUs.", "Together these used 26 vCPU-minutes."]}}